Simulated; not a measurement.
{"formula": "Cs2Ag2SrBr6", "space_group": "C2/m", "property": "spin–orbit splittings at the band edges", "method": {"name": "r²SCAN with spin–orbit coupling", "program": "dft", "known_error": "In our tests on 11 semiconductors with no atom heavier than tellurium, r²SCAN's split-off energies were typically 5% under the measured ones (in Carrier and Wei, arXiv:cond-mat/0403409), while its gaps are usually too narrow, and its spin splittings have had only one test against measurement (Sakano et al., arXiv:1205.3005)."}, "notes": ["The bands, and so the gap, were made self-consistent with spin–orbit coupling, with no atom moved.", "The crystal has an inversion, which with time reversal keeps every level twofold, so no band's spins are split.", "Coordinates of k are in the reciprocal axes of the conventional cell.", "The remaining notes are on the crystal's structure and ground state.", "r²SCAN+rVV10 puts Cu's and Ag's filled d levels too high, so such a compound's gap is typically 1 to 2 eV too narrow, and can close."], "structure": {"cell": {"a": 14.897, "b": 7.906, "c": 7.883, "beta": 119.3}, "sites": [["Cs", "4i", 0.243, 0, 0.7044], ["Ag", "4i", 0.4258, 0, 0.302], ["Sr", "2a", 0, 0, 0], ["Br", "4i", 0.2294, 0, 0.1523], ["Br", "8j", 0.0513, 0.2559, 0.315]], "relaxed_in": "r²SCAN+rVV10", "starting_structure": "a calculated one from the Alexandria database"}, "values": {"r²SCAN_gap_without_the_coupling_eV": 3.1, "r²SCAN_gap_with_the_coupling_eV": 3.08, "valence_top_at": "zone-boundary point k = (0, 0, 0.5)", "conduction_bottom_at": "Γ", "valence_spin_splitting_meV": 0, "valence_spin_splitting_coefficient_α_eV_Å": 0, "conduction_spin_splitting_meV": 0, "conduction_spin_splitting_coefficient_α_eV_Å": 0}, "ground_state": {"method": "r²SCAN+rVV10", "program": "dft", "energy_above_hull_meV_per_atom": 65, "magnetic_order": "none"}, "notes_on_the_results": {"notes": ["Without the coupling, neither edge is a threefold level that lies clear of the other bands, so no split-off energy is given."]}, "run_times": {"this_property": ["r²SCAN single point, 2 runs (11 atoms): 11 s (24 k-points) and 37 s (120 k-points) on 4 vCPUs (Intel Xeon).", "r²SCAN single point with band energies (11 atoms, 24 k-points, bands at 66 k-points): 9 s on 16 vCPUs (Intel Xeon).", "r²SCAN single point with band energies (11 atoms, 24 k-points, bands at 21 k-points): 19 s on 4 vCPUs (Intel Xeon).", "r²SCAN+SOC single point with band energies (11 atoms, 24 k-points, with a search for the band edges over many further k-points): 10 s on 16 vCPUs (AMD EPYC).", "Together these used 9.5 vCPU-minutes."]}}